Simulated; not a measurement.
{"material": "amorphous Si₆₄C₁₉H₁₀N₇ at 2.044 g/cm³", "family": "covalent amorphous films", "design": {"base": "Si", "second": "H", "second_percent": 10, "third": "N", "third_percent": 7, "fourth": "C", "fourth_percent": 19, "packing": 84}, "nominal_atomic_percent": {"C": 19.0, "H": 10.0, "N": 7.0, "Si": 64.0}, "method": "One cell of this glass, which learned potentials quenched from the melt and DFT then relaxed. One cell's values scatter about the glass's. Springs hindered gas molecules from forming while it was hot, and where there is Si they also hinder any O from bonding to C or H. The density is an input. So fast a quench leaves far more dangling bonds than a real film has, and the composition may really crystallise or unmix. VASP then calculated the cells in r²SCAN+rVV10 at one k-point, without spin. A cell counts as relaxed if no force is over 0.15 eV/Å. A learned potential proposes how the ions follow a strain or a field, and directions in which it slides are pinned. That can leave one cell's modulus a fifth too high. The moduli are Voigt's averages, an upper bound. Neighbours are counted within 0.4 Å of the sum of their covalent radii but not across four-membered rings, and their means are over the atoms other than hydrogen. The mean bond length averages each kind of bond's median, and leaves out bonds to hydrogen. The formation energy is from the elements' crystals and molecules, whose runs had their own cutoff and k-meshes, with no correction. The electrons' responses are plain r²SCAN's. The spectrum is of independent electrons on a finer mesh, with the empty bands raised by HSE06's shift. The index is at 633 nm, from ε∞ in a finite field, with that spectrum's dispersion. A defect's absorption can pull a cell's index below √ε∞.", "check_against_measurements": {"summary": "Against measurements on deposited films, at their measured densities, this method's mean error, and its root-mean-square error in a change, were: Young's modulus 15% high and 31% (9 cases, and 4 with no value); index 31% high and 76% (10 cases, and 7 with no value); dielectric constant κ 4% low and 23% (13 cases, and 1 with no value). Over amorphous materials of all sorts, they were 1% high and 2% for 50 bond lengths, and 1% high and 13% for 53 coordination numbers. The index did no better than predicting no change. No formation energy or thermal conductivity was compared.", "properties": {"Young's modulus": {"bar": "missed, with an error in a change of 31%, against a bar of 22% and 143% for predicting no change", "least_change_taken_as_resolved": "37%"}, "dielectric constant κ": {"bar": "missed, with an error in a change of 23%, against a bar of 15% and 40% for predicting no change", "least_change_taken_as_resolved": "27%"}, "mean bond length": {"bar": "missed, with an error in a change of 2.7% among films, against a bar of 2% and 22% for predicting no change", "least_change_taken_as_resolved": "4%"}, "mean coordination number": {"bar": "missed, with an error in a change of 13% (15% among films), against a bar of 10% and 69% for predicting no change", "least_change_taken_as_resolved": "17%"}}, "failed": {"refractive index": "an error in a change of 76%, against a bar of 3.5% and 18% for predicting no change"}}, "atoms_in_the_cell": {"C": 20, "H": 10, "N": 8, "Si": 68}, "density_g_per_cm3": 2.044, "youngs_modulus_gpa": 98.357, "mean_coordination": 3.792, "mean_bond_length_angstrom": 2.114, "formation_energy_ev_per_atom": 0.123, "pressure_gpa": -6.269, "static_dielectric_constant": 12.54, "refractive_index": 3.404, "bulk_modulus_gpa": 43.704, "shear_modulus_gpa": 43.718, "electronic_dielectric_constant": 9.693, "hse06_gap_between_levels_at_gamma_ev": 1.031, "failures": [], "structure_from_the_learned_potential": {"cubic_cell_side_angstrom": 12.267, "positions_angstrom": {"C": [[0.053, 9.949, 2.252], [0.302, 6.105, 0.184], [2.819, 9.999, 2.837], [3.469, 6.175, 0.685], [11.976, 4.728, 3.128], [10.543, 7.441, 2.137], [2.124, 10.429, 9.577], [0.716, 4.456, 7.855], [3.511, 4.76, 6.353], [11.236, 8.915, 11.755], [11.52, 8.593, 4.907], [2.358, 5.175, 10.331], [3.208, 11.303, 0.248], [4.567, 9.123, 7.609], [1.383, 7.22, 2.853], [1.491, 3.512, 0.773], [8.422, 9.055, 0.422], [9.313, 10.047, 3.083], [3.85, 8.085, 10.42], [7.493, 11.905, 1.125]], "H": [[7.517, 2.603, 7.726], [1.219, 2.393, 3.233], [4.845, 10.662, 9.87], [0.794, 8.939, 7.636], [4.113, 6.792, 3.368], [10.104, 1.428, 7.69], [5.826, 5.991, 5.138], [8.712, 6.21, 10.206], [1.548, 3.384, 5.326], [7.698, 4.774, 6.831]], "N": [[2.54, 6.93, 7.896], [2.36, 8.611, 5.488], [0.569, 11.318, 11.945], [10.304, 11.482, 0.723], [1.814, 8.753, 0.18], [2.732, 4.54, 3.325], [1.001, 6.203, 5.576], [1.0, 7.714, 10.009]], "Si": [[3.694, 1.429, 4.869], [10.325, 0.766, 12.09], [1.961, 5.206, 12.2], [9.232, 5.888, 11.576], [8.348, 4.527, 2.801], [1.035, 7.72, 4.77], [4.134, 10.172, 1.481], [8.273, 8.237, 6.945], [3.119, 10.014, 4.718], [0.744, 9.184, 9.088], [5.666, 7.449, 10.378], [11.667, 2.881, 0.561], [6.911, 9.262, 11.562], [2.988, 3.722, 4.886], [3.914, 4.088, 10.019], [4.745, 4.217, 7.672], [10.926, 9.05, 3.14], [6.893, 3.512, 6.729], [9.876, 7.909, 0.345], [1.38, 12.197, 8.997], [12.103, 6.331, 2.061], [7.488, 2.731, 4.454], [7.87, 8.803, 3.433], [3.018, 6.139, 2.618], [7.32, 5.585, 0.817], [4.82, 6.213, 6.217], [7.339, 9.866, 5.457], [0.308, 12.036, 6.706], [1.866, 5.582, 6.977], [5.076, 10.357, 6.154], [4.471, 0.432, 0.223], [1.323, 11.28, 2.881], [3.392, 7.954, 6.752], [0.911, 4.125, 9.633], [2.499, 6.919, 9.638], [11.857, 5.293, 4.996], [2.051, 10.392, 11.465], [7.021, 8.067, 1.354], [5.859, 0.94, 4.076], [5.345, 0.493, 6.363], [6.559, 11.683, 11.665], [9.14, 6.775, 3.321], [2.25, 2.126, 9.969], [12.021, 3.668, 6.621], [9.641, 1.525, 4.435], [10.244, 7.153, 5.352], [1.558, 8.869, 2.042], [11.795, 12.011, 10.506], [3.565, 8.056, 0.074], [11.622, 10.394, 0.601], [10.979, 9.821, 10.018], [5.141, 5.504, 11.897], [11.055, 10.174, 6.037], [7.93, 1.256, 0.1], [5.98, 7.699, 7.94], [1.31, 3.747, 2.635], [3.885, 9.677, 9.31], [10.569, 3.458, 2.653], [8.86, 10.689, 1.364], [1.689, 0.045, 0.825], [10.965, 1.562, 6.472], [11.43, 4.807, 11.458], [5.848, 11.941, 2.018], [9.282, 11.202, 4.623], [1.951, 12.073, 5.003], [2.48, 2.04, 0.043], [9.79, 9.611, 8.006], [0.443, 7.778, 11.631]]}}, "structure_relaxed_by_dft": {"cubic_cell_side_angstrom": 12.267, "positions_angstrom": {"C": [[0.033, 9.925, 2.242], [0.324, 6.104, 0.196], [2.794, 10.005, 2.844], [3.496, 6.187, 0.694], [12.008, 4.717, 3.138], [10.541, 7.42, 2.123], [2.098, 10.407, 9.566], [0.752, 4.453, 7.851], [3.553, 4.748, 6.351], [11.234, 8.894, 11.741], [11.514, 8.544, 4.917], [2.373, 5.182, 10.332], [3.199, 11.288, 0.237], [4.584, 9.134, 7.611], [1.401, 7.217, 2.857], [1.52, 3.519, 0.763], [8.414, 9.035, 0.449], [9.304, 10.016, 3.086], [3.859, 8.084, 10.422], [7.448, 11.878, 1.148]], "H": [[7.616, 2.67, 7.686], [1.251, 2.37, 3.207], [4.822, 10.673, 9.882], [0.751, 8.913, 7.638], [4.129, 6.811, 3.402], [10.081, 1.484, 7.703], [5.797, 5.968, 5.058], [8.72, 6.212, 10.183], [1.535, 3.424, 5.331], [7.762, 4.857, 6.765]], "N": [[2.58, 6.922, 7.891], [2.388, 8.613, 5.49], [0.554, 11.306, 11.948], [10.28, 11.453, 0.715], [1.809, 8.753, 0.173], [2.762, 4.537, 3.319], [1.045, 6.184, 5.57], [1.005, 7.696, 10.007]], "Si": [[3.672, 1.427, 4.902], [10.308, 0.73, 12.087], [1.986, 5.223, 12.203], [9.245, 5.899, 11.553], [8.365, 4.511, 2.777], [1.043, 7.718, 4.78], [4.112, 10.161, 1.495], [8.354, 8.316, 6.976], [3.124, 10.034, 4.724], [0.699, 9.165, 9.094], [5.683, 7.466, 10.36], [11.685, 2.866, 0.556], [6.911, 9.28, 11.571], [3.009, 3.72, 4.88], [3.908, 4.076, 10.018], [4.79, 4.136, 7.623], [10.915, 9.017, 3.146], [6.99, 3.569, 6.681], [9.874, 7.903, 0.346], [1.345, 12.172, 8.991], [12.115, 6.329, 2.071], [7.471, 2.732, 4.425], [7.852, 8.76, 3.419], [3.041, 6.155, 2.635], [7.35, 5.606, 0.81], [4.849, 6.201, 6.185], [7.344, 9.856, 5.444], [0.272, 12.02, 6.693], [1.894, 5.577, 6.976], [5.098, 10.402, 6.157], [4.478, 0.407, 0.217], [1.276, 11.266, 2.892], [3.417, 7.957, 6.746], [0.913, 4.16, 9.634], [2.514, 6.922, 9.633], [11.885, 5.277, 5.006], [2.034, 10.383, 11.458], [6.971, 8.063, 1.348], [5.84, 0.926, 4.124], [5.317, 0.548, 6.444], [6.604, 11.701, 11.619], [9.157, 6.758, 3.345], [2.202, 2.121, 9.98], [12.087, 3.623, 6.603], [9.655, 1.54, 4.428], [10.249, 7.072, 5.39], [1.547, 8.865, 2.052], [11.762, 11.957, 10.502], [3.551, 8.063, 0.076], [11.599, 10.359, 0.588], [10.924, 9.789, 9.984], [5.168, 5.5, 11.901], [10.985, 10.164, 6.078], [7.903, 1.269, 0.16], [6.005, 7.698, 7.922], [1.339, 3.74, 2.629], [3.873, 9.681, 9.313], [10.6, 3.441, 2.657], [8.829, 10.671, 1.378], [1.673, 0.017, 0.838], [10.957, 1.564, 6.492], [11.438, 4.818, 11.473], [5.822, 11.948, 2.053], [9.278, 11.181, 4.622], [1.922, 12.078, 5.005], [2.459, 2.012, 0.058], [9.484, 10.077, 8.036], [0.441, 7.774, 11.627]]}}, "run_times": ["melt and quenches on learned NEPs in LAMMPS, and an anneal on PET-MAD-S 1.6, 6 runs (105 to 108 atoms): 7,854 to 8,297 s each on 4 vCPUs (AMD EPYC).", "r²SCAN+rVV10 relaxation in VASP, 6 runs (105 to 108 atoms): 601 to 1,022 s each on 16 vCPUs (AMD EPYC).", "r²SCAN response to a field in VASP, 2 runs (106 atoms): 2,432 to 3,316 s each on 16 vCPUs (AMD EPYC).", "r²SCAN response to a field in VASP (again, by damped steps, as the Born charges had missed their sum rule) (106 atoms): 9,460 s on 16 vCPUs (AMD EPYC).", "r²SCAN+rVV10 force constants in VASP, 2 runs (106 atoms): 659 to 1,065 s each on 16 vCPUs (AMD EPYC).", "r²SCAN+rVV10 elastic constants in VASP, 6 runs (105 to 108 atoms): 1,157 to 2,055 s each on 16 vCPUs (AMD EPYC).", "HSE06 levels in VASP, 4 runs (106 to 108 atoms): 121 to 1,079 s each on 16 vCPUs (AMD EPYC).", "r²SCAN optical spectrum in VASP, 4 runs (106 to 108 atoms): 512 to 825 s each on 16 vCPUs (AMD EPYC).", "r²SCAN response to a field in VASP, with no result, 2 runs: 95 to 96 s each on 16 vCPUs (AMD EPYC)."]}